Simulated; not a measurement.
{"formula": "K2CaP2O6", "space_group": "C2/m", "property": "electric field gradients and quadrupole couplings", "method": {"name": "r²SCAN", "program": "dft", "known_error": "In our tests on 74 crystals, 83 quadrupole couplings of various elements lay typically 10% from the measured ones, and within 25% four times in five, though small ones can be far off."}, "notes": ["The gradients are for atoms at rest. Vzz is the tensor's principal value of largest size. A coupling is the size of eQVzz/h, for the isotope's tabulated quadrupole moment Q (Stone, IAEA, INDC(NDS)-0833, 2021). A site's number counts its element's sites in the structure's order.", "The remaining notes are on the crystal's structure and ground state.", "The gap in r²SCAN is typically 20 to 30% too narrow, by our tests."], "caution": "Some of these results are doubtful; see the notes after them.", "values": {"sites": {"K": {"Vzz_1e21_V_per_m2": 1.08, "asymmetry": 0.11, "Vzz_axis": "at 73° to its shortest bond (to O)", "isotope": "39K", "quadrupole_coupling_size_MHz": 1.57, "highest_NQR_line_MHz": 0.787}, "Ca": {"Vzz_1e21_V_per_m2": 0.6, "asymmetry": 0.82, "isotope": "43Ca", "quadrupole_coupling_size_MHz": 0.594, "highest_NQR_line_MHz": 0.118}, "P": {"Vzz_1e21_V_per_m2": -0.8, "asymmetry": 0.23}, "O1": {"Vzz_1e21_V_per_m2": 7.43, "asymmetry": 0.22, "isotope": "17O", "quadrupole_coupling_size_MHz": 4.6, "highest_NQR_line_MHz": 1.37}, "O2": {"Vzz_1e21_V_per_m2": 7.36, "asymmetry": 0.25, "isotope": "17O", "quadrupole_coupling_size_MHz": 4.55, "highest_NQR_line_MHz": 1.35}}}, "structure": {"cell": {"a": 10.001, "b": 5.751, "c": 6.708, "beta": 122.58}, "sites": [["K", "4i", 0.2147, 0, 0.6943], ["Ca", "2a", 0, 0, 0], ["P", "4i", 0.4555, 0, 0.3116], ["O", "4i", 0.2742, 0, 0.1772], ["O", "8j", 0.0213, 0.2786, 0.2673]], "relaxed_in": "r²SCAN", "starting_structure": "a calculated one from the Alexandria database"}, "ground_state": {"method": "r²SCAN", "program": "dft", "energy_above_hull_meV_per_atom": 0, "magnetic_order": "none"}, "notes_on_the_results": {"notes": ["Where the asymmetry is near 1, Vzz's sign and axis say little."]}, "run_times": {"this_property": ["r²SCAN single point with electric field gradients (11 atoms, 280 k-points): 14 s on 4 vCPUs (Intel Xeon)."]}}